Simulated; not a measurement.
{"material": "amorphous Hf₆₂Y₂₀Mg₁₈ oxynitride with 30% N", "nominal_atomic_percent": {"Hf": 24.84, "Mg": 7.21, "N": 17.98, "O": 41.95, "Y": 8.01}, "how_its_cells_were_made": "The learned potential PET-MAD-S 1.6 cooled 6 melts of about 100 atoms (starting temperature 4500 K) at 98 to 99 K/ps, with its pressure corrected to DFT's, to 45% of their starting temperature, and then to 300 K in a few ps. VASP, in r²SCAN+rVV10 without spin, then relaxed each glass's atoms and volume at 0 K. Springs kept the hot anions from pairing. So fast a quench leaves more disorder than a real glass has, and the composition may really crystallise or unmix.", "cell": "Number 3 of 6. One cell's values scatter about the glass's.", "atoms_in_the_cell": {"Hf": 25, "Mg": 7, "N": 18, "O": 42, "Y": 8}, "structure": {"method": "A learned potential's quench, last relaxed in r²SCAN+rVV10 by our DFT code.", "cubic_cell_side_angstrom": 10.871, "positions_angstrom": {"Hf": [[9.67, 8.88, 9.02], [4.5, 6.38, 1.59], [2.31, 9.28, 3.22], [10.73, 4.09, 5.29], [10.77, 6.91, 3.72], [6.64, 4.24, 10.39], [3.91, 9.75, 6.76], [5.48, 7.87, 4.35], [9.5, 4.84, 1.42], [6.35, 1.15, 9.78], [5.28, 6.22, 7.11], [2.25, 1.39, 4.61], [5.26, 0.62, 4.35], [4.63, 9.55, 1.31], [7.5, 0.32, 1.8], [9.2, 2.04, 10.01], [1.99, 4.45, 3.03], [0.81, 9.83, 5.98], [4.52, 2.13, 7.3], [7.91, 2.47, 4.33], [3.32, 0.17, 9.7], [9.84, 9.97, 3.53], [7.76, 5.67, 4.22], [0.66, 0.7, 8.3], [7.68, 7.44, 1.53]], "Mg": [[4.72, 4.34, 4.77], [0.86, 6.88, 0.64], [8.75, 7.43, 6.47], [2.54, 6.77, 5.7], [10.51, 2.27, 2.55], [8.49, 6.23, 9.68], [2.71, 4.48, 7.77]], "N": [[4.62, 4.13, 6.85], [1.31, 5.7, 4.56], [2.28, 10.02, 8.11], [7.73, 5.51, 0.59], [0.85, 10.71, 4.05], [6.89, 6.84, 5.77], [9.13, 3.69, 3.28], [3.77, 0.79, 5.97], [4.0, 8.12, 2.76], [7.41, 2.26, 0.3], [0.49, 8.49, 2.46], [2.56, 8.82, 5.4], [6.52, 1.7, 3.01], [10.27, 10.13, 7.47], [7.94, 1.34, 8.5], [1.0, 2.92, 3.99], [9.08, 6.49, 2.71], [6.37, 6.67, 2.97]], "O": [[5.05, 0.2, 8.38], [9.1, 3.03, 6.06], [4.17, 9.25, 10.14], [2.49, 3.04, 1.58], [5.72, 7.8, 0.63], [10.86, 2.54, 8.9], [6.49, 5.83, 8.8], [3.07, 6.4, 7.56], [1.78, 4.86, 9.46], [5.63, 9.71, 5.42], [2.91, 6.8, 0.42], [4.51, 1.07, 0.27], [9.7, 6.97, 8.15], [0.61, 5.49, 2.02], [6.62, 10.34, 0.13], [4.84, 8.15, 7.81], [8.29, 8.09, 10.39], [9.69, 0.56, 1.98], [6.72, 4.06, 4.84], [3.52, 0.16, 3.34], [8.57, 4.05, 9.14], [8.63, 0.39, 4.57], [2.97, 2.1, 8.64], [7.86, 8.99, 7.88], [8.37, 9.28, 2.25], [10.27, 5.82, 10.61], [0.58, 8.42, 10.11], [5.97, 10.09, 2.76], [4.38, 6.44, 5.21], [4.02, 2.57, 4.05], [9.89, 0.02, 10.01], [1.49, 0.77, 10.3], [1.12, 1.01, 6.37], [0.95, 4.21, 6.88], [5.01, 4.54, 0.58], [10.43, 3.02, 0.68], [9.55, 5.88, 5.33], [2.6, 9.95, 1.2], [3.95, 4.96, 2.97], [5.75, 2.91, 8.94], [6.43, 1.64, 6.02], [10.11, 8.56, 5.08]], "Y": [[1.67, 3.02, 10.51], [2.71, 7.73, 9.27], [4.63, 2.73, 1.87], [7.38, 3.39, 7.34], [6.28, 8.61, 9.43], [0.46, 10.13, 0.69], [10.69, 4.89, 8.61], [8.03, 10.85, 6.75]]}}, "density": {"method": "The volume that VASP's r²SCAN+rVV10 gave after the learned potential's quench.", "known_error": "It was 4% from the measured density (root mean square) in 45 oxide glasses and dense films.", "g_per_cm3": 8.1}, "thermal_conductivity": {"method": "Calculated by the harmonic theory of Allen and Feldman, in r²SCAN+rVV10 without spin, by our plane-wave PAW DFT code. That relaxed the cell's atoms again at its volume, to 0.003 eV/Å, and found its force constants by perturbation theory, at 500 eV and Γ. They were interpolated to 4×4×4 wavevectors, with the long-ranged forces of the Born charges. A mode's diffusivity sums its couplings to the others by the heat flux, and we gave that sum's delta function a Gaussian's standard deviation of 1.1 meV, which is four spacings of the lower half of the modes. The modes have Bose–Einstein statistics, and the structure is frozen at every temperature. Anharmonicity, the long free paths of sound waves, any electrons' heat and a film's interfaces are left out.", "known_error": "It usually reads low, and it failed its check on films. For about 55 bulk oxide glasses at room temperature, it gave a median 0.8 of the measured value, and 0.65 to 1.1 for eight in ten. About a quarter of those were measured as diffusivities, which we multiplied by our own heat capacities. For 19 oxide and nitride films the median was 0.8 too, but that range was 0.5 to 1.6, and it predicted the changes between one laboratory's films no better than assuming none. In–Zn and In–Ga–Zn oxides read 0.45 to 0.75, and no oxide of Hf or Zr could be checked. Other temperatures are nearly unchecked, and the cold values can be much lower still, as Si₃N₄'s was at 100 K.", "at_300_k_w_per_m_k": 0.784, "along_x_y_and_z_at_300_k_w_per_m_k": [0.785, 0.766, 0.799], "by_temperature_w_per_m_k": {"100 K": 0.386, "150 K": 0.535, "200 K": 0.647, "250 K": 0.727, "300 K": 0.784, "400 K": 0.853, "500 K": 0.89, "600 K": 0.912}}, "dielectric_response": {"method": "Perturbation theory in r²SCAN+rVV10 by our DFT code, on a shifted 2×2×2 mesh, with the ions' part from the harmonic modes at Γ. One soft mode can dominate that part in a cell.", "known_error": "These weren't themselves checked against measurements. In 356 oxide cells both constants were a median 2% above those of a method in VASP, whose static constant erred by about 25% against measured oxides. That one was 1.6 to 1.8 times too high for five of nine films with much La or Zr, and only 0.4 to 0.6 of the four highest measured constants, those of Nb₂O₅, SrTa₂O₆, LaLuO₃ and a bismuth borate.", "electronic_dielectric_constant": 4.97, "static_dielectric_constant": 24.0, "mean_born_charges_e": {"Hf": 4.76, "Mg": 2.09, "N": -3.15, "O": -2.58, "Y": 3.94}}, "run_times": ["r²SCAN+rVV10 relaxation, perturbation theory with a field and Allen–Feldman sums in our DFT code (100 atoms): 804 s on 16 vCPUs (AMD EPYC)."]}